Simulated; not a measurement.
{"formula": "HoPO4", "space_group": "I4_1/amd", "property": "surface energy and band edges", "of": {"face": "(1 0 1)", "termination": "Ho, with 2 O at 0.40 Å beneath it as cut"}, "method": {"name": "r²SCAN on a slab, with HSE06 for the band edges that are marked so", "program": "our DFT code", "known_error": "In our tests on ten faces, ionisation energies were on average 0.4 eV off in HSE06 and 0.8 in r²SCAN, and up to 1.1 and 1.7 too low (MgO), and seven faces' affinities 0.3 and 0.4 eV off on average, and up to 0.9 and 1.2; the surface energy is untested."}, "notes": ["The band edges are the crystal's own, and leave out the face's states in the gap.", "The cut breaks 19.2 Ho–O (2.29 to 2.36 Å) bonds per nm², for the two new faces together.", "The band edges leave out the 4f levels of Ho, which may really lie in the gap and set the ionisation energy or the affinity.", "The slab is bare and stoichiometric. A learned potential (PET-OMat) chose its cut and starting positions, from which r²SCAN relaxed it, with its middle held. A reconstruction may have been missed.", "The remaining notes are on the crystal's structure and ground state.", "Ho is calculated as trivalent, with its 4f electrons held in the core, so their moment and levels are left out. Its PAW file is pslibrary's, regenerated with an added f projector that was set by agreement with VASP.", "The gap in r²SCAN is usually too narrow, but the 4f levels that are left out, above all Pr's and Tb's, can really lie inside a wide gap, and make the real one narrower still."], "caution": "Some of these results are doubtful; see the notes after them.", "values": {"surface_energy_J_per_m2": 1.36, "ionisation_energy_eV": 5.59, "electron_affinity_eV": -1.29, "ionisation_energy_hse06_eV": 6.37, "electron_affinity_hse06_eV": -1.69, "gap_at_face_eV": 4.5, "filled_surface_states_above_valence_top_eV": 0.39, "empty_surface_states_below_conduction_bottom_eV": 1.99, "tensile_surface_stress_averaged_over_directions_N_per_m": 0.9, "outer_atoms_move_out_from_slab_middle_A": {"Ho": -0.28}}, "structure": {"origin_choice": 2, "cell": {"a": 6.862, "c": 5.993}, "sites": [["Ho", "4a", 0, 0.75, 0.125], ["P", "4b", 0, 0.25, 0.375], ["O", "16h", 0, 0.0746, 0.2146]], "relaxed_in": "r²SCAN", "starting_structure": "a measured one from the Crystallography Open Database", "slab": {"atoms": 60, "thickness_A": 22.6, "surface_cell": {"a": 5.7, "b": 5.7, "gamma": 106.0}}}, "ground_state": {"method": "r²SCAN", "program": "our DFT code", "energy_above_hull_meV_per_atom": 0, "magnetic_order_without_4f_moments": "none"}, "notes_on_the_results": {"notes": ["The lowest of the face's empty states lies only 0.70 eV under the vacuum level, and so may reach well outside the face.", "The gap is wider than any in our tests, so the band edges may be off by more than in those.", "The remaining notes are on the crystal's structure and ground state.", "Learned potentials relaxed some other structures of this formula and put them higher, and DFT didn't calculate them, so one may still be lower."]}, "run_times": {"this_property": ["The learned potential PET-OMat, first guess at the structure, which DFT may not use (12 atoms): 9 s on 4 vCPUs (AMD EPYC).", "The learned potential PET-OMat, screening and relaxations of candidate slabs, 3 runs (at most 128 atoms): from 83 s (1 face) to 6.1 min (13 faces) on 16 vCPUs, summing to 8.9 min.", "Our DFT code, r²SCAN relaxation in a fixed cell, 6 runs (9 k-points, cell with vacuum): from 6 s (36 atoms, 5 steps) to 20 s (36 atoms, 6 steps) on 16 vCPUs, summing to 86 s.", "Our DFT code, r²SCAN single point, 7 runs: from 9 s (12 atoms, 80 k-points) to 41 s (36 atoms, 12 k-points, cell with vacuum) on 4 vCPUs (Intel Xeon), summing to 2.9 min.", "Our DFT code, r²SCAN single point, 5 runs (cell with vacuum): from 18 s (36 atoms, 16 k-points) to 28 s (60 atoms, 16 k-points) on 16 vCPUs (Intel Xeon), summing to 1.8 min.", "Our DFT code, r²SCAN single point with band energies, 3 runs (60 atoms, cell with vacuum): from 17 s (12 k-points, bands at 22 k-points) to 52 s (16 k-points, bands at 38 k-points) on 16 vCPUs, summing to 88 s.", "Our DFT code, r²SCAN single point with band energies, 2 runs (12 atoms, bands at 1 k-point): 5 s (32 k-points) and 5 s (45 k-points) on 4 vCPUs (Intel Xeon).", "Our DFT code, HSE06 single point with band energies (12 atoms, 32 k-points, bands at 1 k-point): 15 s on 16 vCPUs (AMD EPYC).", "Our DFT code, HSE06 single point, 3 runs (36 atoms, cell with vacuum): from 1.7 min to 4.0 min (both of those: 9 k-points) on 16 vCPUs, summing to 8.6 min.", "Together these used 6.2 vCPU-hours.", "These runs were for 3 cuts of its faces together."]}}